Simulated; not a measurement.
{"series": "A free film of monoclinic (P2₁/c) HfO2 with (-111) faces, 6 layers of cations thick, at its crystal's own lattice, with both faces ended alike, doped with 1 × (1 Si for Hf) in the cell", "what_changes": "the ending", "about": "These values are gathered from the members' own records, and the series may have further members that aren't given here. A pair of members is compared in the methods that have both. The methods disagree on it if two put it in opposite orders, each by more than any stated margin, and it's otherwise too close to tell if one is within that margin. Signs are counted likewise. A percentage is null where the mean size is within the margin. Agreement between methods doesn't show that they're right.", "quantities": [{"quantity": "the segregation energy from the middle to the top layer, in eV for each atom of the first-named dopant", "methods_and_checks": ["Single points, in VASP unless another code is named, on r²SCAN+rVV10 structures that the learned potential PET-MAD searched, at 0 K with static nuclei. One-shot HSE06 is HSE06's energy and levels on r²SCAN+rVV10's orbitals, without self-consistency. Each member is in the lowest form that was found to keep its phase and its dopants' depth, and their sites in those needn't be alike. r²SCAN+rVV10's segregation energies, against 4 estimated from annealed surfaces (Y in ZrO2 and Al2O3, Ca in MgO and Mg in Al2O3): 143% off on average (our mark is 50%), and 3 are too large in size; 4 of 4 have the right sign. This missed our marks. Their trends across dopants, and the solution energies, are unchecked. A search with twice the effort, from another seed, found a lower form, by over 0.05 eV a cell, in 3 of 35 of the dopants' depths that keep their phase. The largest gain was 1.05 eV a cell, or 70% of their mean solution energy."], "members": [{"member": "bare", "r²SCAN+rVV10": -1.114, "r²SCAN": -1.147, "PBEsol": -0.885, "LDA": -0.819, "one-shot HSE06": -1.224}, {"member": "2 × (H2O taken up) on each face", "note": "Its record lists doubts.", "r²SCAN+rVV10": -1.315, "r²SCAN": -1.327, "PBEsol": -1.153, "LDA": -1.35, "one-shot HSE06": -1.385}], "agreement": {"margin": 0.03, "all methods": {"on_each_member's_sign": {"agree": 2, "disagree": 0}, "on_each_pair's_order": {"agree": 1, "disagree": 0}}, "r²SCAN against r²SCAN+rVV10": {"on_each_member's_sign": {"agree": 2, "disagree": 0}, "on_each_pair's_order": {"agree": 1, "disagree": 0}, "mean_difference": -0.0225, "mean_absolute_difference_as_percent_of_the_mean_size": 1.9, "mean_absolute_difference_in_changes_between_members_as_percent_of_their_mean_size": 10.4}, "PBEsol against r²SCAN+rVV10": {"on_each_member's_sign": {"agree": 2, "disagree": 0}, "on_each_pair's_order": {"agree": 1, "disagree": 0}, "mean_difference": 0.196, "mean_absolute_difference_as_percent_of_the_mean_size": 16.1, "mean_absolute_difference_in_changes_between_members_as_percent_of_their_mean_size": 33.3}, "LDA against r²SCAN+rVV10": {"on_each_member's_sign": {"agree": 2, "disagree": 0}, "on_each_pair's_order": {"agree": 1, "disagree": 0}, "mean_difference": 0.13, "mean_absolute_difference_as_percent_of_the_mean_size": 13.6, "mean_absolute_difference_in_changes_between_members_as_percent_of_their_mean_size": 164.2}, "one-shot HSE06 against r²SCAN+rVV10": {"on_each_member's_sign": {"agree": 2, "disagree": 0}, "on_each_pair's_order": {"agree": 1, "disagree": 0}, "mean_difference": -0.09, "mean_absolute_difference_as_percent_of_the_mean_size": 7.4, "mean_absolute_difference_in_changes_between_members_as_percent_of_their_mean_size": 19.9}}}, {"quantity": "the segregation energy from the middle to the second layer, in eV for each atom of the first-named dopant", "methods_and_checks": ["Single points, in VASP unless another code is named, on r²SCAN+rVV10 structures that the learned potential PET-MAD searched, at 0 K with static nuclei. One-shot HSE06 is HSE06's energy and levels on r²SCAN+rVV10's orbitals, without self-consistency. Each member is in the lowest form that was found to keep its phase and its dopants' depth, and their sites in those needn't be alike. r²SCAN+rVV10's segregation energies, against 4 estimated from annealed surfaces (Y in ZrO2 and Al2O3, Ca in MgO and Mg in Al2O3): 143% off on average (our mark is 50%), and 3 are too large in size; 4 of 4 have the right sign. This missed our marks. Their trends across dopants, and the solution energies, are unchecked. A search with twice the effort, from another seed, found a lower form, by over 0.05 eV a cell, in 3 of 35 of the dopants' depths that keep their phase. The largest gain was 1.05 eV a cell, or 70% of their mean solution energy."], "members": [{"member": "bare", "r²SCAN+rVV10": -0.103, "r²SCAN": -0.095, "PBEsol": -0.051, "LDA": -0.079, "one-shot HSE06": -0.077}, {"member": "2 × (H2O taken up) on each face", "note": "Its record lists doubts.", "r²SCAN+rVV10": -0.281, "r²SCAN": -0.331, "PBEsol": -0.106, "LDA": -0.142, "one-shot HSE06": -0.375}], "agreement": {"margin": 0.03, "all methods": {"on_each_member's_sign": {"agree": 2, "disagree": 0}, "on_each_pair's_order": {"agree": 1, "disagree": 0}}, "r²SCAN against r²SCAN+rVV10": {"on_each_member's_sign": {"agree": 2, "disagree": 0}, "on_each_pair's_order": {"agree": 1, "disagree": 0}, "mean_difference": -0.021, "mean_absolute_difference_as_percent_of_the_mean_size": 15.1, "mean_absolute_difference_in_changes_between_members_as_percent_of_their_mean_size": 32.6}, "PBEsol against r²SCAN+rVV10": {"on_each_member's_sign": {"agree": 2, "disagree": 0}, "on_each_pair's_order": {"agree": 1, "disagree": 0}, "mean_difference": 0.114, "mean_absolute_difference_as_percent_of_the_mean_size": 59.1, "mean_absolute_difference_in_changes_between_members_as_percent_of_their_mean_size": 69.1}, "LDA against r²SCAN+rVV10": {"on_each_member's_sign": {"agree": 2, "disagree": 0}, "on_each_pair's_order": {"agree": 1, "disagree": 0}, "mean_difference": 0.0815, "mean_absolute_difference_as_percent_of_the_mean_size": 42.4, "mean_absolute_difference_in_changes_between_members_as_percent_of_their_mean_size": 64.6}, "one-shot HSE06 against r²SCAN+rVV10": {"on_each_member's_sign": {"agree": 2, "disagree": 0}, "on_each_pair's_order": {"agree": 1, "disagree": 0}, "mean_difference": -0.034, "mean_absolute_difference_as_percent_of_the_mean_size": 31.2, "mean_absolute_difference_in_changes_between_members_as_percent_of_their_mean_size": 67.4}}}, {"quantity": "the segregation energy from the second to the top layer, in eV for each atom of the first-named dopant", "methods_and_checks": ["Single points, in VASP unless another code is named, on r²SCAN+rVV10 structures that the learned potential PET-MAD searched, at 0 K with static nuclei. One-shot HSE06 is HSE06's energy and levels on r²SCAN+rVV10's orbitals, without self-consistency. Each member is in the lowest form that was found to keep its phase and its dopants' depth, and their sites in those needn't be alike. r²SCAN+rVV10's segregation energies, against 4 estimated from annealed surfaces (Y in ZrO2 and Al2O3, Ca in MgO and Mg in Al2O3): 143% off on average (our mark is 50%), and 3 are too large in size; 4 of 4 have the right sign. This missed our marks. Their trends across dopants, and the solution energies, are unchecked. A search with twice the effort, from another seed, found a lower form, by over 0.05 eV a cell, in 3 of 35 of the dopants' depths that keep their phase. The largest gain was 1.05 eV a cell, or 70% of their mean solution energy."], "members": [{"member": "bare", "r²SCAN+rVV10": -1.011, "r²SCAN": -1.052, "PBEsol": -0.834, "LDA": -0.74, "one-shot HSE06": -1.147}, {"member": "2 × (H2O taken up) on each face", "note": "Its record lists doubts.", "r²SCAN+rVV10": -1.034, "r²SCAN": -0.996, "PBEsol": -1.048, "LDA": -1.208, "one-shot HSE06": -1.01}], "agreement": {"margin": 0.03, "all methods": {"on_each_member's_sign": {"agree": 2, "disagree": 0}, "on_each_pair's_order": {"agree": 0, "disagree": 1}}, "r²SCAN against r²SCAN+rVV10": {"on_each_member's_sign": {"agree": 2, "disagree": 0}, "on_each_pair's_order": {"agree": 0, "disagree": 0, "too_close_to_tell": 1}, "mean_difference": -0.0015, "mean_absolute_difference_as_percent_of_the_mean_size": 3.9, "mean_absolute_difference_in_changes_between_members_as_percent_of_their_mean_size": null}, "PBEsol against r²SCAN+rVV10": {"on_each_member's_sign": {"agree": 2, "disagree": 0}, "on_each_pair's_order": {"agree": 0, "disagree": 0, "too_close_to_tell": 1}, "mean_difference": 0.0815, "mean_absolute_difference_as_percent_of_the_mean_size": 9.3, "mean_absolute_difference_in_changes_between_members_as_percent_of_their_mean_size": null}, "LDA against r²SCAN+rVV10": {"on_each_member's_sign": {"agree": 2, "disagree": 0}, "on_each_pair's_order": {"agree": 0, "disagree": 0, "too_close_to_tell": 1}, "mean_difference": 0.0485, "mean_absolute_difference_as_percent_of_the_mean_size": 21.8, "mean_absolute_difference_in_changes_between_members_as_percent_of_their_mean_size": null}, "one-shot HSE06 against r²SCAN+rVV10": {"on_each_member's_sign": {"agree": 2, "disagree": 0}, "on_each_pair's_order": {"agree": 0, "disagree": 0, "too_close_to_tell": 1}, "mean_difference": -0.056, "mean_absolute_difference_as_percent_of_the_mean_size": 7.8, "mean_absolute_difference_in_changes_between_members_as_percent_of_their_mean_size": null}}}, {"quantity": "the solution energy in the middle, against the dopants' and the host's own compounds, in eV for each atom of the first-named dopant", "methods_and_checks": ["Single points, in VASP unless another code is named, on r²SCAN+rVV10 structures that the learned potential PET-MAD searched, at 0 K with static nuclei. One-shot HSE06 is HSE06's energy and levels on r²SCAN+rVV10's orbitals, without self-consistency. Each member is in the lowest form that was found to keep its phase and its dopants' depth, and their sites in those needn't be alike. r²SCAN+rVV10's segregation energies, against 4 estimated from annealed surfaces (Y in ZrO2 and Al2O3, Ca in MgO and Mg in Al2O3): 143% off on average (our mark is 50%), and 3 are too large in size; 4 of 4 have the right sign. This missed our marks. Their trends across dopants, and the solution energies, are unchecked. A search with twice the effort, from another seed, found a lower form, by over 0.05 eV a cell, in 3 of 35 of the dopants' depths that keep their phase. The largest gain was 1.05 eV a cell, or 70% of their mean solution energy."], "members": [{"member": "bare", "r²SCAN+rVV10": 2.142, "r²SCAN": 2.258, "PBEsol": 1.895, "LDA": 1.755, "one-shot HSE06": 2.338}, {"member": "2 × (H2O taken up) on each face", "note": "Its record lists doubts.", "r²SCAN+rVV10": 2.135, "r²SCAN": 2.26, "PBEsol": 1.884, "LDA": 1.759, "one-shot HSE06": 2.365}], "agreement": {"margin": 0.03, "all methods": {"on_each_member's_sign": {"agree": 2, "disagree": 0}, "on_each_pair's_order": {"agree": 0, "disagree": 0, "too_close_to_tell": 1}}, "r²SCAN against r²SCAN+rVV10": {"on_each_member's_sign": {"agree": 2, "disagree": 0}, "on_each_pair's_order": {"agree": 0, "disagree": 0, "too_close_to_tell": 1}, "mean_difference": 0.121, "mean_absolute_difference_as_percent_of_the_mean_size": 5.6, "mean_absolute_difference_in_changes_between_members_as_percent_of_their_mean_size": null}, "PBEsol against r²SCAN+rVV10": {"on_each_member's_sign": {"agree": 2, "disagree": 0}, "on_each_pair's_order": {"agree": 0, "disagree": 0, "too_close_to_tell": 1}, "mean_difference": -0.249, "mean_absolute_difference_as_percent_of_the_mean_size": 11.6, "mean_absolute_difference_in_changes_between_members_as_percent_of_their_mean_size": null}, "LDA against r²SCAN+rVV10": {"on_each_member's_sign": {"agree": 2, "disagree": 0}, "on_each_pair's_order": {"agree": 0, "disagree": 0, "too_close_to_tell": 1}, "mean_difference": -0.381, "mean_absolute_difference_as_percent_of_the_mean_size": 17.8, "mean_absolute_difference_in_changes_between_members_as_percent_of_their_mean_size": null}, "one-shot HSE06 against r²SCAN+rVV10": {"on_each_member's_sign": {"agree": 2, "disagree": 0}, "on_each_pair's_order": {"agree": 0, "disagree": 0, "too_close_to_tell": 1}, "mean_difference": 0.213, "mean_absolute_difference_as_percent_of_the_mean_size": 10.0, "mean_absolute_difference_in_changes_between_members_as_percent_of_their_mean_size": null}}}, {"quantity": "the solution energy in the top layer, against the dopants' and the host's own compounds, in eV for each atom of the first-named dopant", "methods_and_checks": ["Single points, in VASP unless another code is named, on r²SCAN+rVV10 structures that the learned potential PET-MAD searched, at 0 K with static nuclei. One-shot HSE06 is HSE06's energy and levels on r²SCAN+rVV10's orbitals, without self-consistency. Each member is in the lowest form that was found to keep its phase and its dopants' depth, and their sites in those needn't be alike. r²SCAN+rVV10's segregation energies, against 4 estimated from annealed surfaces (Y in ZrO2 and Al2O3, Ca in MgO and Mg in Al2O3): 143% off on average (our mark is 50%), and 3 are too large in size; 4 of 4 have the right sign. This missed our marks. Their trends across dopants, and the solution energies, are unchecked. A search with twice the effort, from another seed, found a lower form, by over 0.05 eV a cell, in 3 of 35 of the dopants' depths that keep their phase. The largest gain was 1.05 eV a cell, or 70% of their mean solution energy."], "members": [{"member": "bare", "r²SCAN+rVV10": 1.028, "r²SCAN": 1.111, "PBEsol": 1.01, "LDA": 0.935, "one-shot HSE06": 1.114}, {"member": "2 × (H2O taken up) on each face", "note": "Its record lists doubts.", "r²SCAN+rVV10": 0.821, "r²SCAN": 0.932, "PBEsol": 0.731, "LDA": 0.409, "one-shot HSE06": 0.98}], "agreement": {"margin": 0.03, "all methods": {"on_each_member's_sign": {"agree": 2, "disagree": 0}, "on_each_pair's_order": {"agree": 1, "disagree": 0}}, "r²SCAN against r²SCAN+rVV10": {"on_each_member's_sign": {"agree": 2, "disagree": 0}, "on_each_pair's_order": {"agree": 1, "disagree": 0}, "mean_difference": 0.097, "mean_absolute_difference_as_percent_of_the_mean_size": 10.5, "mean_absolute_difference_in_changes_between_members_as_percent_of_their_mean_size": 13.5}, "PBEsol against r²SCAN+rVV10": {"on_each_member's_sign": {"agree": 2, "disagree": 0}, "on_each_pair's_order": {"agree": 1, "disagree": 0}, "mean_difference": -0.054, "mean_absolute_difference_as_percent_of_the_mean_size": 5.8, "mean_absolute_difference_in_changes_between_members_as_percent_of_their_mean_size": 34.8}, "LDA against r²SCAN+rVV10": {"on_each_member's_sign": {"agree": 2, "disagree": 0}, "on_each_pair's_order": {"agree": 1, "disagree": 0}, "mean_difference": -0.252, "mean_absolute_difference_as_percent_of_the_mean_size": 27.3, "mean_absolute_difference_in_changes_between_members_as_percent_of_their_mean_size": 154.1}, "one-shot HSE06 against r²SCAN+rVV10": {"on_each_member's_sign": {"agree": 2, "disagree": 0}, "on_each_pair's_order": {"agree": 1, "disagree": 0}, "mean_difference": 0.123, "mean_absolute_difference_as_percent_of_the_mean_size": 13.3, "mean_absolute_difference_in_changes_between_members_as_percent_of_their_mean_size": 35.3}}}, {"quantity": "the change in the top's vacuum level over the bottom's, with the dopants in the top layer, in eV", "methods_and_checks": [{"for": ["bare"], "about": "Single points, in VASP unless another code is named, on r²SCAN+rVV10 structures that the learned potential PET-MAD searched, at 0 K with static nuclei. One-shot HSE06 is HSE06's energy and levels on r²SCAN+rVV10's orbitals, without self-consistency. Each member is in the lowest form that was found to keep its phase and its dopants' depth, and their sites in those needn't be alike. It hasn't been checked against measurements. A search with twice the effort, from another seed, found a lower form, by over 0.05 eV a cell, in 3 of 35 of the dopants' depths that keep their phase. The largest gain was 1.05 eV a cell, or 70% of their mean solution energy. A doped film often has several nearly tied forms, and which is lowest can change the vacuum's step by 1 eV, or as much as its whole size."}, {"for": ["2 × (H2O taken up) on each face"], "about": "Single points, in VASP unless another code is named, on r²SCAN+rVV10 structures that the learned potential PET-MAD searched, at 0 K with static nuclei. One-shot HSE06 is HSE06's energy and levels on r²SCAN+rVV10's orbitals, without self-consistency. Each member is in the lowest form that was found to keep its phase and its dopants' depth, and their sites in those needn't be alike. It hasn't been checked against measurements. A search with twice the effort, from another seed, found a lower form, by over 0.05 eV a cell, in 3 of 35 of the dopants' depths that keep their phase. The largest gain was 1.05 eV a cell, or 70% of their mean solution energy. With hydrogen on the faces, the levels depend on which of several nearly tied arrangements is lowest. In 33 of our first 94 watered films with several forms, those within 0.1 eV of each other differed by over 0.5 eV in the vacuum's step, and by up to 1.9 eV, or 30% of an ionisation energy. A doped film often has several nearly tied forms, and which is lowest can change the vacuum's step by 1 eV, or as much as its whole size."}], "members": [{"member": "bare", "r²SCAN+rVV10": 0.76, "r²SCAN": 0.77, "PBEsol": 0.71, "LDA": 0.7}, {"member": "2 × (H2O taken up) on each face", "note": "Its record lists doubts.", "r²SCAN+rVV10": 0.87, "r²SCAN": 0.88, "PBEsol": 0.8, "LDA": 0.79}], "agreement": {"margin": 0.05, "all methods": {"on_each_member's_sign": {"agree": 2, "disagree": 0}, "on_each_pair's_order": {"agree": 1, "disagree": 0}}, "r²SCAN against r²SCAN+rVV10": {"on_each_member's_sign": {"agree": 2, "disagree": 0}, "on_each_pair's_order": {"agree": 1, "disagree": 0}, "mean_difference": 0.01, "mean_absolute_difference_as_percent_of_the_mean_size": 1.2, "mean_absolute_difference_in_changes_between_members_as_percent_of_their_mean_size": 0.0}, "PBEsol against r²SCAN+rVV10": {"on_each_member's_sign": {"agree": 2, "disagree": 0}, "on_each_pair's_order": {"agree": 1, "disagree": 0}, "mean_difference": -0.06, "mean_absolute_difference_as_percent_of_the_mean_size": 7.4, "mean_absolute_difference_in_changes_between_members_as_percent_of_their_mean_size": 18.2}, "LDA against r²SCAN+rVV10": {"on_each_member's_sign": {"agree": 2, "disagree": 0}, "on_each_pair's_order": {"agree": 1, "disagree": 0}, "mean_difference": -0.07, "mean_absolute_difference_as_percent_of_the_mean_size": 8.6, "mean_absolute_difference_in_changes_between_members_as_percent_of_their_mean_size": 18.2}}}]}